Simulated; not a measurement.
{"formula": "MgMoO4", "space_group": "C2/m", "property": "relaxed structure and ground state", "method": {"name": "r²SCAN", "program": "VASP 6.6.1", "in_general": "The crystal is relaxed with density functional theory in VASP, a plane-wave PAW code, using r²SCAN, a meta-GGA functional, with spin. DFT starts from a learned potential's guess (PET-MAD or PET-OMat) where that lies near the starting structure, and from the starting structure too where the guess goes far. A few collinear magnetic orders are tried wherever a moment survives, and the relaxation keeps the starting symmetry unless such an order lowers it. All this is at 0 K, for perfectly ordered crystals, without zero-point energy, spin–orbit coupling, a Hubbard U or long-range dispersion forces. VASP gives the energies, forces and stresses, and our own optimiser moves the atoms and the cell, with the stress corrected for the finite cutoff."}, "values": {"volume_Å3_per_atom": 13.34, "density_g_per_cm3": 3.82, "formation_energy_eV_per_atom": -2.506, "cohesive_energy_eV_per_atom": 5.6, "band_gap_eV": 4.08, "least_direct_gap_eV": 4.12, "magnetic_order": "none"}, "structure": {"cell": {"a": 10.279, "b": 9.264, "c": 7.036, "beta": 107.17}, "sites": [["Mg", "4g", 0, 0.1789, 0], ["Mg", "4i", 0.2007, 0, 0.3576], ["Mo", "4h", 0, 0.2496, 0.5], ["Mo", "4i", 0.2698, 0, 0.9051], ["O", "4i", 0.1406, 0, 0.0395], ["O", "4i", 0.1995, 0, 0.645], ["O", "8j", 0.0417, 0.1526, 0.3034], ["O", "8j", 0.1342, 0.3438, 0.028], ["O", "8j", 0.1422, 0.3556, 0.6085]], "relaxed_in": "r²SCAN", "starting_structure": "a measured one from the Crystallography Open Database", "before_relaxation": {"space_group": "C2/m", "cell": {"a": 10.157, "b": 9.246, "c": 7.03, "beta": 105.9}, "sites": [["Mg", "4g", 0, 0.1766, 0], ["Mg", "4i", 0.1986, 0, 0.3593], ["Mo", "4h", 0, 0.2534, 0.5], ["Mo", "4i", 0.2712, 0, 0.9047], ["O", "4i", 0.1393, 0, 0.0383], ["O", "4i", 0.2003, 0, 0.6318], ["O", "8j", 0.0387, 0.1513, 0.3036], ["O", "8j", 0.1309, 0.3482, 0.0225], ["O", "8j", 0.1342, 0.3573, 0.6113]]}}, "measured": ["Measured at 293 K: a = 10.157 Å, b = 9.246 Å, c = 7.030 Å and β = 105.90° (Gemmi et al., Journal of Applied Crystallography, 2015; COD 2300504). The relaxed volume is 0.8% larger. In the measured cell, the relaxed fractional coordinates put every atom within 0.10 Å of its measured place."], "notes_on_the_results": {"notes": ["Relaxed MgMoO₄: space group C2/m, 24 atoms in the primitive cell, 13.34 Å³ per atom, 3.82 g/cm³", "Neighbours: Mg1 and Mg2 have 6 O at 2.03 to 2.16 Å [MgO₆ octahedron, angles 80 to 99°]. Mo1 and Mo2 have 4 O at 1.74 to 1.84 Å [MoO₄ tetrahedron, angles 105 to 120°]. O1 has 1 Mo at 1.84 Å and 3 Mg (1 at 2.14 and 2 at 2.16 Å). O2, O4 and O5 have 1 Mo at 1.74 to 1.76 Å and 1 Mg at 2.03 to 2.06 Å. O3 has 1 Mo at 1.80 Å and 2 Mg at 2.06 and 2.11 Å. The shortest Mg–Mg distance is 3.20 Å and Mg–Mo 3.44 Å.", "Formation energy: −2.506 eV per atom, from hcp Mg (space group P6_3/mmc), bcc Mo (space group Im-3m) and O₂ molecules.", "Cohesive energy: 5.60 eV per atom, from free atoms. The elements' own are Mg 1.71, Mo 5.61, O 2.81.", "Magnetism: no moments survive from a start with parallel spins.", "Band gap (r²SCAN): 4.08 eV, indirect, from the zone-boundary point k = (1, 0, 0) to Γ. The least direct gap is 4.12 eV, at Γ. Here k is in the reciprocal axes of the conventional cell."]}, "run_times": {"this_calculation": ["VASP, r²SCAN single point (24 atoms, 18 k-points, spin-polarised, light settings): 9.0 min on 4 vCPUs (AMD EPYC).", "VASP, r²SCAN single point (24 atoms, 75 k-points): 3.0 min on 16 vCPUs (Intel Xeon).", "The learned potential PET-OMat, finite-difference Hessian to precondition DFT's relaxation (24 atoms): 16 s on 4 vCPUs (Intel Xeon).", "VASP, r²SCAN relaxation (24 atoms, 18 k-points, 4 steps): 4.0 min on 16 vCPUs (Intel Xeon).", "VASP, r²SCAN single point with band energies (24 atoms, 36 k-points, bands at 131 k-points): 11 min on 16 vCPUs (AMD EPYC).", "Together these used 5.3 vCPU-hours."]}}